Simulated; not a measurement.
{"material": "monolayer PdSe₂ on Y(0001)", "family": "contacts to monolayer semiconductors", "design": {"channel": "PdSe2", "contact": "Y", "face": null}, "method": "r²SCAN+rVV10 with PAW at 420 eV and 0.1 eV of Gaussian smearing relaxes one sheet on a slab at least 6.5 Å thick, from a structure that the learned potential PET-MAD has chosen and relaxed. A metal's values are the mean of two thicknesses. The free sheet's band edges are HSE06's, with spin–orbit shifts from r²SCAN in VASP.", "check_against_measurements": {"summary": "Against published spectra of 18 monolayers on clean conductors (such as those of Bruix et al.), hole barriers were 0.20 eV off (root mean square, and 0.64 at worst), and the change from one channel to another 0.13 eV off, while three monolayer transistors' electron barriers (Xing et al. and Liu et al.) were 0.16 to 0.63 eV under the calculated ones. The change from one contact to another is much less sure: in those spectra it was 0.23 eV off, no better than predicting no change (0.20), and in devices, mostly of thicker flakes that were calculated as one sheet, it was 0.34 eV off against 0.42, a gain that rests on one laboratory's series, with only 5 of 14 large calculated changes measured at half their size or more. One more measured contact gave no result, as its relaxation didn't settle. A later comparison, with one spectrum each of MoSSe, WSSe, PtTe₂, phosphorene, arsenene and PbI₂ (such as that of Sakano et al.), was worse: their hole barriers were 0.38 eV off (0.73 for phosphorene), and a change of channel 0.41 eV, against 0.73 for predicting none. Beyond those, only the dichalcogenides of Mo and W, PtSe₂, InSe and GaSe were compared. The other properties, the metallic compounds and most of the other contacts weren't.", "properties": {"electron barrier": {"bar": "missed, with an error of 0.23 eV in a change of contact in spectra, against 0.20 for predicting no change, though it met the bar in devices and, over all the spectra, for a change of channel", "least_change_taken_as_resolved": "0.45 eV"}, "hole barrier": {"bar": "missed, with an error of 0.23 eV in a change of contact in spectra, against 0.20 for predicting no change, though it met the bar in devices and, over all the spectra, for a change of channel", "least_change_taken_as_resolved": "0.45 eV"}}, "failed": {"a barrier's change between two contacts, against spectra": "an error in a change of 0.23 eV, against a bar of 0.40 and 0.20 for predicting no change, though it beat that against devices"}}, "no_result": "The atoms were still rearranging after 58 steps of relaxation.", "run_times": ["starting structure from the learned potential PET-MAD, 2 runs (104 to 121 atoms): 77 to 87 s each on 16 vCPUs (AMD EPYC).", "r²SCAN+rVV10 relaxation in our DFT code, 6 runs (104 to 121 atoms): 2,681 to 4,301 s each on 60 vCPUs (AMD EPYC)."]}